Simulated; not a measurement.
{"material": "amorphous Ni₅₉Ti₂₅Nb₉Zr₇", "nominal_atomic_percent": {"Nb": 9.0, "Ni": 59.0, "Ti": 25.0, "Zr": 7.0}, "how_its_cells_were_made": "The learned potential PET-MAD-S 1.6 cooled 6 melts of about 100 atoms (starting temperature 1800 to 2200 K) at 14 to 17 K/ps, with its pressure corrected to DFT's, to 45% of their starting temperature, and then to 300 K in a few ps. VASP, in r²SCAN at one k-point, without spin, then relaxed each glass's atoms and volume at 0 K. So fast a quench leaves more disorder than a real glass has, and the composition may really crystallise or unmix.", "cell": "Number 4 of 6. One cell's values scatter about the glass's.", "atoms_in_the_cell": {"Nb": 10, "Ni": 60, "Ti": 25, "Zr": 7}, "structure": {"method": "A learned potential's quench, relaxed in r²SCAN by VASP.", "cubic_cell_side_angstrom": 11.117, "positions_angstrom": {"Nb": [[4.77, 3.13, 2.01], [6.02, 10.32, 9.35], [4.27, 8.09, 7.58], [0.08, 5.17, 2.56], [3.45, 0.11, 1.99], [7.27, 7.2, 1.44], [2.69, 5.45, 7.7], [9.36, 9.27, 3.12], [2.69, 6.52, 2.8], [4.56, 3.01, 7.96]], "Ni": [[0.49, 7.69, 1.81], [2.06, 0.09, 4.13], [10.08, 8.19, 6.22], [5.13, 3.46, 10.64], [8.36, 2.87, 4.79], [0.65, 1.22, 1.1], [6.69, 4.61, 1.28], [0.44, 9.75, 5.0], [7.07, 2.62, 2.88], [9.06, 4.39, 0.67], [9.62, 4.41, 9.51], [5.86, 9.81, 6.28], [9.7, 8.8, 0.68], [2.51, 4.31, 1.72], [10.86, 1.46, 8.18], [7.41, 6.94, 3.92], [4.52, 10.37, 4.14], [2.84, 2.16, 0.64], [3.28, 9.17, 9.55], [3.12, 6.83, 9.69], [9.46, 6.86, 2.59], [8.97, 1.4, 6.56], [6.81, 6.24, 6.32], [5.73, 7.99, 10.51], [10.34, 8.45, 8.87], [3.71, 1.85, 3.86], [2.56, 6.91, 5.63], [2.91, 9.5, 5.91], [9.88, 2.14, 10.81], [4.49, 9.96, 0.17], [9.15, 10.49, 5.24], [6.8, 8.13, 7.97], [3.79, 4.42, 3.92], [9.9, 3.75, 6.69], [10.58, 3.36, 4.3], [0.62, 6.09, 9.2], [1.26, 1.81, 9.97], [5.37, 1.06, 0.41], [9.5, 0.15, 1.23], [8.05, 0.18, 10.3], [6.14, 1.01, 7.2], [2.26, 2.21, 7.83], [1.7, 6.12, 0.39], [2.73, 8.5, 1.01], [2.99, 3.16, 5.79], [1.98, 10.69, 10.97], [5.82, 0.61, 2.73], [7.74, 6.08, 10.48], [6.84, 9.54, 3.68], [6.32, 1.76, 9.41], [2.53, 8.88, 3.56], [5.2, 6.1, 2.72], [8.62, 4.57, 2.95], [10.75, 0.49, 3.42], [10.58, 10.33, 7.17], [7.29, 3.93, 9.74], [0.23, 6.02, 6.65], [4.22, 10.67, 7.83], [5.46, 2.75, 5.23], [8.31, 0.55, 3.22]], "Ti": [[1.2, 8.07, 7.35], [7.44, 2.23, 0.56], [0.45, 7.42, 4.39], [4.67, 5.13, 6.11], [7.12, 10.25, 1.22], [7.81, 8.38, 5.72], [1.11, 8.32, 10.4], [0.78, 10.03, 2.01], [9.73, 2.45, 2.26], [3.83, 0.79, 5.93], [1.37, 4.68, 5.04], [6.52, 4.67, 4.08], [6.85, 0.68, 5.01], [1.53, 2.46, 2.96], [2.9, 4.14, 10.13], [8.13, 8.49, 10.0], [0.47, 3.77, 8.32], [4.51, 6.02, 0.51], [9.31, 5.62, 5.02], [0.46, 3.8, 0.22], [8.24, 10.41, 7.67], [3.73, 1.07, 9.79], [10.13, 6.47, 11.11], [4.89, 8.65, 2.09], [8.67, 2.09, 8.81]], "Zr": [[5.66, 5.75, 8.9], [1.75, 10.74, 8.12], [9.08, 6.32, 8.0], [10.52, 10.79, 10.09], [0.5, 1.47, 5.74], [7.27, 3.7, 6.93], [4.89, 7.78, 4.76]]}}, "density": {"method": "The volume that VASP's r²SCAN gave after the learned potential's quench.", "known_error": "Against 31 measured amorphous metals it was 3% high on average, and its root-mean-square error in a change was 9%.", "g_per_cm3": 7.6}, "resistivity": {"method": "Calculated by the Kubo–Greenwood formula, in r²SCAN without spin, by our plane-wave PAW DFT code, at 500 eV on a shifted 3×3×3 mesh. The formula's delta function is broadened to a half-width of 0.1 eV at 1/e of its height. The conductivity is averaged over the axes. The structure is VASP's relaxed one, with no thermal motion, so the temperature enters only by the Fermi function. Spin–orbit coupling, localisation beyond the cell, and a real sample's impurities, voids and surfaces are left out.", "known_error": "It narrowly missed our bar on 93 measured amorphous metals with under 40% of Mn, Fe and Co. It was about 10% low on average, and the root-mean-square error of the logarithm was 26% (32% among films), against 53% for one constant. By a split made afterwards, the 71 that are based on transition metals give 21% against 28%, with 83% of clearly different pairs in the right order, where our bar is 85%. All ten that measure over 300 µΩ cm came out at 0.4 to 0.7 of that. Only one of the 93 held nitrogen, and none was a boride or phosphide of an early transition metal.", "at_300_k_microohm_cm": 189.0, "at_other_broadenings_microohm_cm": {"0.05 eV": 186.0, "0.2 eV": 181.0, "0.4 eV": 170.0}, "notes_on_the_results": {"cautions": ["Among the checked alloys that were calculated at 100 to 200 µΩ cm, one constant did as well as this method (22%), so a small difference from another such alloy may not be real."]}}, "density_of_states": {"method": "Our sums over the same levels, in r²SCAN without spin, by our plane-wave PAW DFT code, each broadened by exp(−x²/s²) with s = 0.15 eV, and counting both spins.", "known_error": "It wasn't checked against measurements. A measured Sommerfeld coefficient is larger than the bare one, by the electrons' coupling to vibrations and spins.", "at_the_fermi_level_per_ev_and_atom": 0.84}, "run_times": ["r²SCAN ground state and Kubo–Greenwood sums in our DFT code (102 atoms): 354 s on 16 vCPUs (AMD EPYC)."]}